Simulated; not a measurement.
{"film": "amorphous In–Ga–Zn oxide (In:Ga:Zn = 5:1:6)", "defect": "an oxygen vacancy", "method": "Plane-wave PAW DFT in VASP 6.6.1, with the potentials In_d, Ga_d_GW, Zn, O and H, at 450 eV, in a periodic amorphous cell of about 72 metal atoms, made self-consistent at the one k-point (¼, ¼, ¼). Each run begins with a rough one in PBEsol, which in a charged cell gives a BRMIX warning, as it starts from neutral atoms. Every run is a single point at a structure that r²SCAN relaxed in our DFT code, in a cell that a learned potential had quenched. A defect's structure is a minimum from a search about one site. It needn't be the lowest there, nor its charge the stable one. The cell has one defect for about 100 O, and a uniform background cancels any charge. Its O are matched to the perfect film's by the least movement, which also names any vacant site, and a distance from the defect is from the nearest of that site and its H. r²SCAN and LAK are meta-GGAs, and HSE06 is a screened hybrid. A shift is a core electron's binding energy, as XPS sees it, less its element's mean in the perfect cell. An initial-state shift has no hole, and is that of the depth of r²SCAN's 1s level, for the metals too. A shift with the hole comes from the cost in total energy of taking an electron from one atom's O 1s, In 3d, Ga 2p or Zn 2p shell and out of the cell, while the valence electrons relax, without spin, and the atoms and the other core electrons are held. That cost less the 1s level's depth is set against its mean over eight O, or two atoms of that metal, drawn at random from the perfect cell, and the difference is added to the initial-state shift. A defect's cell is aligned with the perfect one on the levels of the half of the atoms that lie furthest from the defect. The atoms described are any hydroxyl's O, the nearest metal to any H on metal and, where electrons are trapped, the nearby metal or pair of metals whose spheres gain most s electrons in r²SCAN. Beside an H, those must also match the metals that hold the electrons in our DFT code. If that leaves no O or no metal, the most changed one is added, which is that within 4 Å whose 1s level the defect moves most, up or down. In, Ga and Zn count as bonded to O within 2.65, 2.35 and 2.5 Å, and to H within 2.45, 2.2 and 2.25, and H to O within 1.3.", "film's_making": "The film is modelled by 7 cubic, periodic and stoichiometric cells of 162 atoms, with no surface and no hydrogen of their own. A learned potential cooled each from a melt, at 10 K/ps from 1,900 to 700 K, at no pressure. 1 more of this film's cells was dropped for beginning to crystallise. r²SCAN relaxed the cells to zero pressure, though a cube keeps a shear stress of about 1 GPa, and aged them: it put a vacancy (neutral, and +2) or a proton at each O, or a hydride beside each metal atom, relaxed, undid that and relaxed again, and kept any form that was over 0.04 eV lower with no O–O or metal–metal bond. A wider search can still find lower ones. A sputtered or ALD film isn't made so, and its structure may differ.", "known_errors": "An initial-state shift can have the wrong sign beside a defect: in our first 450 or so defects, r²SCAN's hole added 0.4 to 1.0 eV at a hydroxyl, and took 0.3 to 1.0 eV from a metal with trapped electrons, 0.2 ± 0.1 from a hydride's metal and 0.1 ± 0.2 from an O beside a vacancy. Beside a charged defect that was alone, with no free carriers, the shifts would be roughly 0.2 eV higher for each positive charge and lower for each negative one, which can be 100% of them, and that isn't added. The few drawn atoms leave the zero of the shifts with a hole unsure by about 0.04 eV, or 8% of a shift of 0.5 eV. In five defects' cells, a cutoff of 600 eV or four k-points moved r²SCAN's shifts by at most 0.01 eV, or 2% of their mean size. Between gases, such shifts were within about 5% of those of PySCF with all electrons, though each metal had only two or three gases. No larger cell was tried, and no second code has repeated a film.", "lab_check": "Against hydroxyls' measured O 1s shifts in eight crystalline hydroxides and oxyhydroxides, r²SCAN's were 14% (0.16 eV) off on average, mostly too small, which passes our bar of 25%. LAK's and HSE06's were 12% off. In amorphous InGaZnO₄, ZnGa₂O₄ and ZnAl₂O₄, seven separations of O 1s from a metal's line, less the same in that metal's own oxide, were 92% (0.23 eV) off in r²SCAN, which misses that bar, though the sources themselves scatter by 0.1 to 0.3 eV. The shifts of metal–metal bonds in GaSe and InSe had the right sign and were 33% too small, but are too few for a test. No shift at a vacancy or a hydride was checked.", "series": "XPS shifts: oxygen vacancies in amorphous In–Ga–Zn oxide (In:Ga:Zn = 5:1:6)", "cell": {"name": "cell 5, site 123", "atoms_with_no_defect": "In30 Ga6 Zn36 O90", "side_Å": 12.78, "film's_density_g/cm³": 6.14}, "charge": "+2", "metals_about_the_vacant_site_in_the_perfect_film": "In3Ga", "atoms_within_4_Å_of_the_defect_or_described_below,_by_their_numbers_in_this_cell,_xyz_in_Å": "the vacant site: 0.00 0.00 0.00; In 12: -2.35 0.21 0.29; O 119: 0.00 1.86 1.57; In 21: 1.58 0.55 1.83; O 87: -1.79 -1.50 -0.91; Ga 32: -0.28 -1.64 -1.96; O 158: 1.58 1.95 -1.22; In 6: -0.06 2.81 -0.32; O 149: -1.97 1.98 -0.62; O 138: 2.82 -0.22 0.46; O 85: -1.97 -0.55 2.09; O 150: 0.27 -0.32 -3.06; O 72: 0.64 -2.88 -0.93; Zn 46: 1.81 0.83 -2.76; O 108: 1.05 -0.69 3.45; In 13: -0.73 -1.81 3.16; In 16: -1.24 -3.66 -0.12", "atoms": [{"line": "O 1s of atom 119", "is": "the most changed O within 4 Å", "neighbours_(and_how_many_O_each_metal_has)": "Zn at 1.88 Å (3 O), In at 2.06 Å (4 O), In at 2.12 Å (5 O)", "from_the_defect_Å": 2.43, "in_the_perfect_film": "Zn at 1.82 Å (3 O), In at 2.09 Å (5 O), In at 2.10 Å (5 O)", "moved_from_there_Å": 0.27, "initial-state_shift_in_r²SCAN_eV": 0.28, "of_which_the_change_from_the_perfect_film_eV": 0.68, "shift_with_the_hole_eV": {"r²SCAN": 0.27, "LAK": 0.29, "HSE06": 0.29}}, {"line": "In 3d of atom 12", "is": "the most changed metal within 4 Å", "neighbours": "O at 1.99, 2.03, 2.07 and 2.16 Å; nearest metal Zn at 3.16 Å", "from_the_defect_Å": 2.38, "in_the_perfect_film": "O at 2.01, 2.07, 2.12, 2.20 and 2.22 Å; nearest metal Ga at 3.01 Å", "moved_from_there_Å": 0.21, "initial-state_shift_in_r²SCAN_eV": 0.09, "of_which_the_change_from_the_perfect_film_eV": 0.6, "shift_with_the_hole_eV": {"r²SCAN": 0.11, "LAK": 0.05, "HSE06": 0.17}}], "other_atoms_within_4_Å": {"columns": "the atom (and its neighbours), its distance from the defect in Å, its initial-state shift in r²SCAN, and the change in that from the perfect film, in eV", "rows": ["In 21 (4 O, was 5 O) 2.48 0.08 0.44", "O 87 (In2GaZn) 2.50 0.41 0.45", "Ga 32 (4 O) 2.57 0.21 0.45", "O 158 (InZn2) 2.79 -0.39 0.15", "In 6 (5 O) 2.83 0.00 0.21", "O 149 (In3) 2.86 0.11 0.41", "O 138 (In3) 2.87 -0.22 0.40", "O 85 (In3) 2.92 -0.36 0.29", "O 150 (GaZn2) 3.09 0.30 0.29", "O 72 (In2GaZn) 3.09 0.17 0.00", "Zn 46 (4 O) 3.41 -0.36 0.01", "O 108 (In3Zn) 3.67 0.46 0.15", "In 13 (6 O, was 5 O) 3.72 -0.12 0.04", "In 16 (5 O) 3.86 0.31 0.20"]}, "initial-state_shifts_in_r²SCAN_of_the_cell's_89_O": {"mean_change_from_the_perfect_film_of_the_9_within_4_Å_eV": 0.31, "greatest_eV": {"here": 1.05, "at_the_same_sites_in_the_perfect_film": 0.98}, "number_over_+0.8_eV": {"here": 3, "at_the_same_sites_in_the_perfect_film": 3}}, "rough_addition_to_the_shifts_beside_the_defect_if_it_were_alone,_with_no_background_or_free_carriers,_as_a_point_charge_in_the_film's_calculated_static_permittivity_eV": 0.39, "mean_seconds_for_one_hole_on_16_vCPUs,_with_the_last_two_starting_from_r²SCAN's_orbitals": {"the start in PBEsol": 218, "r²SCAN": 382, "LAK": 422, "HSE06": 2277}, "run_times": ["r²SCAN ground state, with core levels and field gradients, in VASP, 2 runs (161 to 162 atoms): 476 to 504 s each on 16 vCPUs (AMD EPYC, Intel Xeon).", "single points with a core hole in r²SCAN, then LAK, then HSE06, in VASP, 2 runs (161 atoms): 2,621 to 3,979 s each on 16 vCPUs (AMD EPYC, Intel Xeon).", "LAK ground state, with core levels and field gradients, in VASP (161 atoms): 716 s on 16 vCPUs (Intel Xeon).", "HSE06 ground state, with core levels and field gradients, in VASP (161 atoms): 2,032 s on 16 vCPUs (Intel Xeon)."]}